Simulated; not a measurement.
{"formula": "Sr4P2O", "space_group": "I4/mmm", "property": "surface energy and band edges", "of": {"face": "(1 0 1)", "terminations": ["SrO, with Sr at 0.80 Å beneath it as cut", "Sr, with P at 0.87 Å beneath it as cut"]}, "method": {"name": "r²SCAN+rVV10 on a slab, with HSE06 for the band edges that are marked so", "program": "dft", "known_error": "In our tests on ten faces, ionisation energies were on average 0.4 eV off in HSE06 and 0.8 in r²SCAN, and up to 1.1 and 1.7 too low (MgO), and seven faces' affinities 0.3 and 0.4 eV off on average, and up to 0.9 and 1.2; the surface energy is untested."}, "notes": ["The band edges are the crystal's own, and leave out the face's states in the gap, which either side may hold.", "The cut breaks 15.1 Sr–P (3.22 to 3.44 Å) and 5.0 Sr–O (2.39 to 2.79 Å) bonds per nm², for the two new faces together.", "The slab's two sides differ, so its energy and stress are their means, and any pair of numbers is in the order of the terminations.", "The slab is bare and stoichiometric. A learned potential (PET-OMat) chose its cut and starting positions, from which r²SCAN+rVV10 relaxed it, with its middle held. A reconstruction may have been missed.", "The remaining notes are on the crystal's structure and ground state.", "The gap in r²SCAN+rVV10 is typically 20 to 30% too narrow, by our tests."], "caution": "Some of these results are doubtful; see the notes after them.", "structure": {"cell": {"a": 4.785, "c": 15.935}, "sites": [["Sr", "4c", 0, 0.5, 0], ["Sr", "4e", 0, 0, 0.1748], ["P", "4e", 0, 0, 0.3647], ["O", "2a", 0, 0, 0]], "relaxed_in": "r²SCAN+rVV10", "starting_structure": "a calculated one from the Materials Project", "slab": {"atoms": 35, "thickness_A": 22.9, "surface_cell": {"a": 4.79, "b": 8.66, "gamma": 106.0}}}, "values": {"mean_surface_energy_J_per_m2": 0.75, "ionisation_energy_eV": [2.45, 2.64], "electron_affinity_eV": [0.93, 1.13], "ionisation_energy_hse06_eV": [2.6, 2.79], "electron_affinity_hse06_eV": [0.68, 0.87], "empty_surface_states_below_conduction_bottom_eV": 0.39, "mean_tensile_surface_stress_averaged_over_directions_N_per_m": 0.5, "outer_atoms_move_out_from_slab_middle_A": [{"Sr": 0.01, "O": -0.09}, {"Sr": -0.64}]}, "ground_state": {"method": "r²SCAN+rVV10", "program": "dft", "energy_above_hull_meV_per_atom": 0, "magnetic_order": "none"}, "notes_on_the_results": {"notes": ["The lowest of the face's empty states lies only 1.32 eV under the lower of the two vacuum levels. If it's on that side, it may reach well outside the face.", "Another cut of this face gives 0.76 J/m²."]}, "run_times": {"this_property": ["The learned potential PET-OMat, first guess at the structure, which DFT may not use (7 atoms): 9 s on 4 vCPUs (AMD EPYC).", "The learned potential PET-OMat, screening and relaxations of candidate slabs, 3 runs (at most 128 atoms): from 22 s (1 face) to 5.0 min (14 faces) on 16 vCPUs, summing to 6.2 min.", "r²SCAN+rVV10 single point, 7 runs (cell with vacuum): from 11 s (42 atoms, 3 k-points) to 51 s (70 atoms, 10 k-points) on 16 vCPUs (AMD EPYC), summing to 3.1 min.", "r²SCAN+rVV10 single point, 10 runs: from 7 s (7 atoms, 72 k-points) to 53 s (28 atoms, 9 k-points, cell with vacuum) on 4 vCPUs (AMD EPYC), summing to 3.3 min.", "r²SCAN+rVV10 relaxation in a fixed cell, 7 runs (cell with vacuum): from 10 s (21 atoms, 16 k-points, 2 steps) to 47 s (42 atoms, 9 k-points, 6 steps) on 16 vCPUs (AMD EPYC), summing to 3.7 min.", "r²SCAN+rVV10 relaxation in a fixed cell (14 atoms, 16 k-points, cell with vacuum, 5 steps): 22 s on 4 vCPUs (AMD EPYC).", "r²SCAN+rVV10 single point with band energies, 4 runs (cell with vacuum): from 14 s (21 atoms, 25 k-points, bands at 17 k-points) to 2.1 min (70 atoms, 10 k-points, bands at 18 k-points) on 16 vCPUs (AMD EPYC), summing to 4.8 min.", "r²SCAN+rVV10 single point with band energies (7 atoms, 75 k-points, bands at 1 k-point): 6 s on 4 vCPUs (AMD EPYC).", "HSE06 single point with band energies (7 atoms, 75 k-points, bands at 1 k-point): 11 s on 16 vCPUs (AMD EPYC).", "HSE06 single point, 4 runs (cell with vacuum): from 41 s (14 atoms, 9 k-points) to 8.9 min (42 atoms, 3 k-points) on 16 vCPUs (AMD EPYC), summing to 21 min.", "Together these used 11 vCPU-hours.", "These runs were for 4 cuts of its faces together."]}}